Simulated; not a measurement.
{"formula": "Mg4Mo3O12", "space_group": "Pnma", "property": "relaxed structure and formation energy", "method": {"name": "r²SCAN+U (U = 2.7 eV on Mo)", "program": "dft", "known_error": "On oxides and halides with a U in our tests, it missed measured formation enthalpies by 0.03 eV per atom and volumes by 1% on average. Its competing phases and elements may have used any of our builds. Put on one zero, their energies agreed within 0.13 meV per atom in nine of ten, but about one magnetic run in fifty ended in another state."}, "notes": ["The hull is built from a list of measured and predicted phases of these elements, in the same method. Most of those were relaxed by a learned potential and then loosely by DFT, which in a few left the potential's cell as it was.", "The energies of the metals with a U, and of O₂, F₂ and Cl₂, each have a shift that is fitted to measured formation enthalpies.", "A label such as Mg1 counts that element's sites, in the structure's order.", "The formation energy is relative to hcp Mg, Mo's fitted energy and O₂'s fitted energy.", "Our list of phases has no other structure of this formula, so none was compared.", "The relaxed crystal is itself among the listed phases, one from the Materials Project.", "The gap in r²SCAN+U may be too narrow, but a U on Mo or W can also open a gap in a crystal that is really a metal.", "r²SCAN+U can choose the wrong magnetic order, or give one to a crystal that really has none.", "A U can give moments to a compound with one d electron that really has none, as it does the metal SrVO₃, and VO₂, whose ions really pair."], "caution": "Some of these results are doubtful; see the notes after them.", "structure": {"cell": {"a": 5.145, "b": 10.599, "c": 17.074}, "sites": [["Mg", "4c", 0.0766, 0.25, 0.2495], ["Mg", "4c", 0.2775, 0.25, 0.6969], ["Mg", "8d", 0.2379, 0.0709, 0.5264], ["Mo", "4c", 0.2736, 0.25, 0.0548], ["Mo", "8d", 0.2163, 0.0343, 0.8329], ["O", "4c", 0.0611, 0.25, 0.5052], ["O", "4c", 0.3356, 0.25, 0.156], ["O", "8d", 0.0229, 0.6245, 0.2764], ["O", "8d", 0.0434, 0.623, 0.1201], ["O", "8d", 0.0815, 0.1154, 0.0362], ["O", "8d", 0.0838, 0.0045, 0.4227], ["O", "8d", 0.1757, 0.6215, 0.7916]], "relaxed_in": "r²SCAN+U (U = 2.7 eV on Mo)", "before_relaxation": {"source": "a calculated one from the Materials Project", "space_group": "Pnma", "cell": {"a": 5.241, "b": 10.744, "c": 17.352}, "sites": [["Mg", "4c", 0.079, 0.25, 0.2503], ["Mg", "4c", 0.2561, 0.25, 0.6971], ["Mg", "8d", 0.2328, 0.0715, 0.5269], ["Mo", "4c", 0.2705, 0.25, 0.0548], ["Mo", "8d", 0.2046, 0.0339, 0.8342], ["O", "4c", 0.0559, 0.25, 0.5059], ["O", "4c", 0.3356, 0.25, 0.1558], ["O", "8d", 0.045, 0.6263, 0.2759], ["O", "8d", 0.0599, 0.6228, 0.1204], ["O", "8d", 0.0792, 0.1149, 0.0367], ["O", "8d", 0.0918, 0.0019, 0.4236], ["O", "8d", 0.1714, 0.6222, 0.7913]]}}, "values": {"formation_energy_eV_per_atom": -2.423, "energy_above_hull_meV_per_atom": 58, "band_gap_eV": 1.24, "gap_is_direct": false, "least_direct_gap_eV": 1.34, "density_g_per_cm3": 4.12, "volume_Å3_per_atom": 12.25, "magnetic_order": "antiferromagnetic", "kind_of_order_is_decided_in_this_method": true, "net_moment_μB_per_formula_unit": 0.0, "dimensions_of_bonding": 3, "is_polar": false, "nearest_neighbours_Å": {"Mo–O": 1.76, "Mg–O": 2.0}, "neighbours": {"Mg1": "6 O at 2.00 to 2.08 Å [MgO₆ octahedron, angles 82 to 98°]", "Mg2 and Mg3": "6 O at 2.03 to 2.19 Å", "Mo1": "4 O (3 at 1.76 and 1 at 1.80 Å) [MoO₄ tetrahedron, angles 106 to 114°]", "Mo2": "5 O (4 at 1.81 to 1.91 and 1 at 2.43 Å) [distorted MoO₅ trigonal bipyramid]", "O1, O2, O4, O5, O6 and O7": "1 Mo at 1.76 to 1.89 Å and 2 Mg at 2.00 to 2.19 Å", "O3": "2 Mo at 1.91 and 2.43 Å and 2 Mg at 2.09 and 2.16 Å"}, "shortest_distances_of_other_pairs_Å": {"Mg–Mg": 2.57, "Mg–Mo": 3.25, "Mo–Mo": 3.83}, "lowest_mixture_of_other_formulas": [{"formula": "MgMoO4", "space_group": "C2/m", "share_of_atoms": 0.632, "formation_energy_eV_per_atom": -2.399, "structure_is_from": "the Materials Project"}, {"formula": "MgO", "space_group": "Fm-3m", "share_of_atoms": 0.21, "formation_energy_eV_per_atom": -3.047, "structure_is_from": "the Materials Project"}, {"formula": "MoO2", "space_group": "P4_2/mnm", "share_of_atoms": 0.158, "formation_energy_eV_per_atom": -2.052, "structure_is_from": "the Materials Project"}], "energy_above_that_mixture_meV_per_atom": 58}, "notes_on_the_results": {"notes": ["DFT reaches this structure both by itself and after a learned potential has taken the relaxation's first steps. No distortion of lower symmetry was looked for, except any that an order of spins or orbitals brings, so the crystal may be unstable against one.", "Through its 6 O, Mg1 shares faces with 2 Mg, and corners with 6 Mo. Through its 6 O, Mg2 shares edges with 2 Mg and 4 Mo, and corners with 2 Mg (Mg–O–Mg 115°) and 2 Mo. Through its 6 O, Mg3 shares edges with 2 Mg, and corners with 2 Mg (Mg–O–Mg 115 to 125°) and 6 Mo. Through its 4 O, Mo1 shares corners with 8 Mg. Through its 5 O, Mo2 shares edges with 2 Mg, and corners with 6 Mg and 2 Mo (Mo–O–Mo 123°).", "Occupations of the d shells' natural orbitals, out of 1 for each spin, with U = 2.7 eV on Mo: Mo1, 0.40 × 2, 0.39 × 2, 0.37 in both spins; Mo2, majority 0.97, 0.39, 0.37, 0.36, 0.34 and minority 0.36, 0.35, 0.33, 0.30, 0.23.", "The electrons with a U may settle in several states, and this is the lowest that a search found in this cell.", "The band gap is indirect, from a point near k = (0.43, 0, 0) to Γ. The least direct gap lies at Γ. Here k is in the reciprocal axes of the conventional cell."]}, "run_times": {"relaxation_and_ground_state": ["The learned potential PET-MAD, first guess at the structure, which DFT may not use (76 atoms): 16 s on 4 vCPUs (AMD EPYC).", "r²SCAN+U single point, 2 runs (76 atoms, spin-polarised): 4 s (12 k-points) and 5 s (48 k-points) on one H100 GPU.", "r²SCAN+U single point, 2 runs (76 atoms, spin-polarised): 77 s (6 k-points, light settings) and 90 s (12 k-points) on 4 vCPUs.", "r²SCAN+U single point, 5 runs (76 atoms, spin-polarised): from 25 s (6 k-points, light settings) to 2.9 min (48 k-points) on 16 vCPUs, summing to 6.8 min.", "r²SCAN+U search for the lowest filling of the orbitals, 2 runs (76 atoms, 4 k-points, spin-polarised, light settings): 62 to 67 s each on one H100 GPU.", "r²SCAN+U search for the lowest filling of the orbitals (76 atoms, 4 k-points, spin-polarised, light settings): 1.7 min on 4 vCPUs (Intel Xeon 6975P-C).", "r²SCAN+U relaxation (76 atoms, 30 k-points, spin-polarised, 11 steps): 11 s on one H100 GPU.", "r²SCAN+U relaxation (76 atoms, 6 k-points, spin-polarised, 9 steps): 66 s on 16 vCPUs (AMD EPYC).", "r²SCAN+U single point, 33 runs (light settings): from 12 s (76 atoms, 12 k-points) to 1.7 min (152 atoms, 8 k-points, spin-polarised) on 16 vCPUs (AMD EPYC), summing to 26 min.", "r²SCAN+U single point with band energies, 2 runs (76 atoms, 48 k-points, spin-polarised): 2.6 min (bands at 7 k-points) and 2.8 min (bands at 39 k-points) on 16 vCPUs (AMD EPYC).", "r²SCAN+U single point with band energies (76 atoms, 48 k-points, bands at 16 k-points, spin-polarised): 7 s on one H100 GPU.", "Together these used 11 vCPU-hours and 2.6 min of an H100."]}}